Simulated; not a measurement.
{"formula": "Nd2Sb", "space_group": "I4/mmm", "property": "orbital make-up of the electronic states", "method": {"name": "r²SCAN+rVV10, with Löwdin's projections of the states", "program": "our DFT code", "known_error": "In our tests on 61 crystals, our DFT code and VASP agreed within 0.05 eV on a centre and 1 point on a share nine times in ten, but another choice of orbitals often changes a share by 10 to 60% of itself, and typically moves a centre by 0.1 eV, or by 0.3 for an early metal's d and 0.7 for a metal's p."}, "notes": ["Our DFT code projects the states on free atoms' orbitals, made orthogonal by Löwdin's method, and our own script averages over energy, so counts and shares are approximate.", "A shell's centre is the mean energy of the middle 80% of its filled states, over all its element's atoms, and its marks are the means around their 10% and 90% points. Its count includes its share of the bonds, so a formally empty shell has one too.", "Energies are from the Fermi level, and states are counted down to −17 eV. A shell may have gaps between its marks, so its centre is a mean and needn't be a level. Weight in a distant band can pull a mark far out, and the centre too.", "Densities of states are of both spins, and are converged to about 5%, except beside narrow peaks and in dips. Those at the Fermi level are averaged over about 0.1 eV, so beside a steep edge they take in its tail.", "The rest of the states lies in shells that aren't named, such as most elements' outer s, or in no orbital, as between the atoms. Most metals' empty p shells aren't projected on, so their neighbours' counts and shares take in part of that weight.", "The d shell of Nd is wide enough to take in part of the neighbours' states, so its weight in the filled states and at the Fermi level can be too high.", "These states are calculated without spin–orbit coupling, which would split Sb 5p.", "The remaining notes are on the crystal's structure and ground state.", "Nd is calculated as trivalent, with its 4f electrons held in the core, so their moment and levels are left out. Its PAW file is pslibrary's, regenerated with an added f projector that was set by agreement with VASP.", "The ground state's values with spin–orbit coupling are our DFT code's without it, plus the changes that VASP finds in r²SCAN, since our DFT code can't add it with our PAW files that hold 4f electrons in the core."], "caution": "The crystal's structure or ground state is in some doubt; see the notes after the results.", "values": {"filled_shells": {"Nd 5d": {"electrons_per_atom": 2.3, "centre_eV": -1.6, "lower_mark_eV": -5.1, "upper_mark_eV": -0.2}, "Sb 5s": {"electrons_per_atom": 1.5, "centre_eV": -9.49, "lower_mark_eV": -9.8, "upper_mark_eV": -9.1}, "Sb 5p": {"electrons_per_atom": 3.7, "centre_eV": -2.76, "lower_mark_eV": -3.8, "upper_mark_eV": -1.9}}, "states_at_the_fermi_level_per_eV_per_atom": 0.84, "mean_states_per_eV_per_atom_in_ranges_from_the_fermi_level": {"−1.5 to 0 eV": 0.63, "−0.3 to 0 eV": 0.89, "0 to 0.3 eV": 0.84, "0 to 1.5 eV": 0.69}, "shares_at_the_fermi_level_percent": {"Nd 5d": 90, "Sb 5p": 3, "the rest": 7}, "states_at_the_fermi_level_per_eV_per_atom_of_its_element": {"Nd 5d": 1.14, "Sb 5s": 0.007, "Sb 5p": 0.083}}, "structure": {"cell": {"a": 4.538, "c": 17.75}, "sites": [["Nd", "4c", 0, 0.5, 0], ["Nd", "4e", 0, 0, 0.18], ["Sb", "4e", 0, 0, 0.3621]], "relaxed_in": "r²SCAN+rVV10", "starting_structure": "a measured one from the Crystallography Open Database"}, "ground_state": {"method": "r²SCAN+rVV10", "program": "our DFT code", "energy_above_hull_meV_per_atom": 0, "magnetic_order_without_4f_moments": "ferromagnetic"}, "notes_on_the_results": {"notes": ["Within 1.5 eV of the Fermi level the density of states, per eV and atom and averaged over about 0.1 eV, is highest (1.04) at −0.25 eV. Within 1.5 eV of the Fermi level it is lowest (0.27) at −1.40 eV.", "The remaining notes are on the crystal's structure and ground state.", "DFT often gives a metal weak moments, outside its 4f shells, that the real one lacks, so this one's may not be real."]}, "run_times": {"this_property": ["Our DFT code, r²SCAN+rVV10 single point with density of states, 2 runs (6 atoms, 8×8×8 k-mesh, 15×15×15 k-mesh for the density of states, spin-polarised): 50 to 59 s each on 16 vCPUs (AMD EPYC)."]}}